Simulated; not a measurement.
{"material": "amorphous SiO₂/largely crystalline HfO₂ with an oxide layer of 75% Ti and 25% Hg", "family": "dipole layers between amorphous silica and largely crystalline hafnia", "design": {"dopant": "Ti", "codopant": "Hg", "share": 25}, "added_cations_1e14_per_cm2": {"Hg": 1.81, "Ti": 5.44}, "method": "Learned potentials made this structure. NEP89 quenched the two films, and PET-MAD relaxed them, and then, with every mass set to 25 u, melted the middle of the stack at 5000 K, held it at 3200 K for 4.5 ps, cooled it to 1400 K in 9 ps and then to 100 K, and relaxed it. r²SCAN at 500 eV (PAW, Γ point, dipole correction) then relaxed it for up to 12 steps, towards 0.12 eV/Å. Atoms tagged 0 stayed where the potentials put them, and those tagged 2 moved as one body. The undoped stacks' and crystalline oxides' values were calculated beforehand in the DFT code, with the same PAW files. A threshold shift is the vacuum step of a blank, which is the same stack with a layer of HfO₂, less this stack's.", "check_against_measurements": "This method missed its check: for six elements, differences between mean shifts were 0.32 V off, where 0.25 was allowed and predicting no change gives 0.44. That supports a large change's direction, and not its size. The other quantities are unchecked. No measured shift was compared for Hg. Measured with Ti alone, in other stacks: about +0.25 V for 1 nm of its oxide (Maeng et al., Applied Physics Letters 96, 082905, 2010).", "limits": "There is no silicon channel, gate metal or fixed charge, and the layer was put at the interface by hand. The potentials have no explicit long-range electrostatics. PET-MAD's energies favour large dipoles more than r²SCAN's do, so it probably exaggerates differences between layers. The slab's free faces can set its gap. The melt's height is fixed by an assumed volume for each oxide, which the added thickness mostly repeats.", "note": "This is one small glass. Its step scatters from glass to glass by 0.6 to 1.2 V, depending on the layer, so only the mean of many is a prediction. A state's shares are as the DFT code divides it among the atoms, and another division would give other shares.", "zero_of_the_shifts": "The blank only adds HfO₂ to HfO₂, which should shift nothing, yet its vacuum step lies 0.26 ± 0.05 V from that of the stack with no layer, for an unknown cause. So the zero of these shifts is unsure by about that much, and those from the blank were mostly more negative than the measured ones.", "threshold_shift_of_all_cells_V": {"mean": -0.39, "standard_error": 0.068, "cells": 112, "mean_from_the_stack_with_no_layer": -0.12}, "r2SCAN": {"vacuum_step_hafnia_less_silica_eV": -0.899, "slab_gap_eV": 2.713, "highest_filled_state_shares": {"O": 0.95, "Si": 0.0, "Hf": 0.05, "Hg": 0.0, "Ti": 0.0}, "lowest_empty_state_shares": {"O": 0.39, "Si": 0.01, "Hf": 0.03, "Hg": 0.37, "Ti": 0.21}, "threshold_shift_V": -0.776, "largest_force_left_eV_per_angstrom": 0.061, "dopants": {"Hg": {"effective_coordination_number": 2.62, "oxygen_bond_angstrom": 2.113, "share_of_its_oxygens_on_Si": 0.4, "share_of_its_oxygens_on_Hf": 0.4}, "Ti": {"effective_coordination_number": 4.72, "oxygen_bond_angstrom": 1.893, "share_of_its_oxygens_on_Si": 0.2, "share_of_its_oxygens_on_Hf": 0.68}}, "Si_O_Si_bridges": 45, "oxygens_on_one_Si": 6, "O_O_bonds": 0}, "structure_from_the_learned_potentials": {"cell_angstrom": [10.5, 10.5, 29.0], "elements": "O O O Si O O O Si Si Si O O O O Si O O O O O O O O O O Si Si O O O Si Si O Si O O Si O O O Si Si Si O Si O O Si O O O O O O O O Si O Si O O Si Si O Si O Si Si O Si O O O Hf O O Hf O O Hf O O O Hf O O Hf Hf Hf O O Hf Hf O O O Hf Hf O O O O O O O Hf O Hf Hf Hf O O O O O O O Hf O O Hf O O Hf O Hf O O O Hf Hf O Hf O O O O O O O O Hf Hf O Hg Ti Ti O Ti O O O O O O Ti O O O O O Ti O Hg Ti O", "tags": "1001110110101101100000101001101011100010000010100111001000101100001101112212211111121222211122112122221221111212122211112211211111112121122221211111111111111111111111", "positions_angstrom": [[8.118, 10.383, 12.055], [8.244, 7.063, 5.183], [1.873, 1.411, 7.002], [3.905, 4.72, 13.909], [3.648, 7.501, 12.346], [1.05, 7.04, 12.506], [1.326, 9.439, 7.271], [6.978, 6.439, 10.712], [9.744, 2.632, 9.587], [7.905, 9.722, 8.478], [6.935, 2.413, 12.162], [9.821, 8.393, 6.461], [8.007, 7.62, 11.245], [2.899, 5.162, 12.713], [4.308, 3.884, 6.391], [4.144, 9.587, 10.956], [5.349, 3.572, 10.398], [9.495, 9.501, 8.808], [7.973, 9.884, 5.268], [5.726, 4.216, 5.668], [7.394, 2.097, 5.535], [3.8, 10.243, 7.496], [9.452, 1.901, 12.662], [7.485, 3.846, 7.585], [7.388, 5.947, 9.248], [7.238, 3.66, 5.972], [0.405, 1.994, 6.751], [0.532, 2.42, 10.487], [6.982, 5.139, 11.708], [1.698, 5.361, 7.738], [4.813, 8.255, 11.558], [2.68, 9.256, 8.119], [2.798, 3.657, 10.393], [2.623, 10.149, 11.104], [8.528, 1.753, 10.198], [7.784, 0.582, 7.598], [1.443, 4.853, 6.208], [3.001, 4.612, 5.697], [5.149, 3.966, 13.144], [8.394, 4.509, 5.193], [8.338, 4.94, 8.442], [3.43, 1.327, 7.392], [1.965, 6.646, 8.677], [0.536, 7.417, 8.734], [7.369, 9.134, 11.378], [4.382, 4.26, 7.995], [9.293, 4.19, 9.516], [0.031, 8.687, 7.864], [7.431, 8.528, 7.44], [2.723, 1.252, 11.434], [2.118, 9.776, 9.598], [6.083, 8.876, 12.345], [0.649, 3.451, 6.115], [0.347, 5.81, 5.404], [7.05, 9.642, 9.846], [4.195, 2.248, 6.304], [9.213, 5.822, 5.719], [9.158, 5.789, 7.346], [6.088, 3.769, 11.83], [9.852, 1.128, 5.871], [2.384, 6.343, 10.247], [1.883, 2.643, 11.3], [8.248, 0.815, 6.044], [3.086, 7.684, 8.059], [8.273, 8.459, 6.024], [10.147, 2.132, 8.147], [2.451, 6.498, 11.888], [4.081, 3.403, 9.395], [3.798, 1.894, 8.864], [8.209, 1.475, 11.76], [1.783, 9.556, 12.354], [5.497, 7.124, 10.582], [9.296, 1.027, 21.541], [5.372, 9.864, 22.242], [4.986, 0.59, 15.268], [4.098, 2.721, 23.44], [5.572, 6.184, 21.929], [5.91, 0.217, 17.588], [8.807, 2.011, 15.326], [3.182, 3.671, 19.543], [10.063, 5.701, 19.681], [7.486, 2.527, 19.143], [1.996, 2.262, 20.236], [2.992, 7.747, 23.186], [10.455, 7.778, 18.242], [1.204, 4.397, 21.746], [5.466, 2.651, 21.899], [7.926, 0.984, 23.077], [0.534, 6.393, 21.729], [9.206, 3.976, 17.126], [5.023, 2.797, 19.609], [9.106, 3.833, 19.243], [2.752, 4.4, 23.049], [3.553, 9.702, 23.634], [9.122, 3.764, 21.265], [7.363, 6.956, 20.893], [0.133, 2.595, 22.006], [1.883, 0.914, 18.724], [6.171, 8.132, 22.731], [7.02, 5.972, 23.427], [3.958, 4.304, 21.404], [6.486, 4.37, 21.522], [0.784, 2.869, 15.856], [8.886, 9.505, 23.04], [1.297, 8.342, 22.276], [1.38, 6.395, 18.249], [10.312, 2.279, 18.727], [6.896, 0.402, 19.332], [6.117, 3.911, 18.224], [8.147, 7.606, 22.601], [5.253, 8.034, 16.693], [9.294, 2.654, 23.559], [8.266, 8.174, 17.391], [1.621, 2.73, 23.611], [1.722, 6.156, 23.49], [1.276, 0.738, 22.071], [7.51, 9.634, 15.123], [8.562, 7.053, 19.292], [9.4, 4.154, 14.149], [5.094, 6.34, 19.726], [10.383, 9.834, 21.478], [4.025, 7.774, 21.528], [3.234, 9.899, 18.363], [6.994, 0.893, 15.954], [6.309, 0.041, 23.817], [7.996, 4.426, 15.67], [9.66, 7.853, 21.056], [0.563, 10.054, 19.617], [1.624, 5.557, 16.297], [3.993, 7.896, 19.522], [4.231, 9.688, 16.606], [0.946, 0.781, 14.27], [8.058, 4.298, 22.925], [6.358, 5.444, 16.682], [6.589, 0.923, 21.513], [2.101, 6.836, 20.097], [2.671, 9.369, 15.274], [6.819, 2.737, 23.407], [9.45, 6.03, 22.937], [3.975, 0.925, 21.563], [4.177, 6.012, 23.448], [9.75, 9.648, 18.079], [2.851, 1.12, 23.21], [4.152, 4.58, 17.68], [10.386, 5.705, 13.385], [1.227, 9.476, 14.179], [9.936, 2.016, 16.906], [8.254, 6.402, 15.106], [2.198, 3.913, 16.611], [3.262, 3.636, 14.948], [8.437, 0.646, 17.457], [4.336, 5.954, 14.867], [1.605, 4.409, 18.487], [10.22, 8.69, 15.012], [7.632, 5.227, 18.871], [4.716, 6.249, 16.632], [8.399, 9.594, 19.629], [2.834, 2.319, 17.7], [1.381, 3.04, 12.808], [0.562, 0.441, 17.143], [6.625, 2.962, 16.458], [10.489, 2.472, 13.975], [3.2, 7.156, 17.755], [3.157, 1.423, 14.462], [8.478, 8.158, 15.557], [5.542, 9.492, 20.09]]}, "structure_after_r2SCAN": {"cell_angstrom": [10.5, 10.5, 29.0], "elements": "O O O Si O O O Si Si Si O O O O Si O O O O O O O O O O Si Si O O O Si Si O Si O O Si O O O Si Si Si O Si O O Si O O O O O O O O Si O Si O O Si Si O Si O Si Si O Si O O O Hf O O Hf O O Hf O O O Hf O O Hf Hf Hf O O Hf Hf O O O Hf Hf O O O O O O O Hf O Hf Hf Hf O O O O O O O Hf O O Hf O O Hf O Hf O O O Hf Hf O Hf O O O O O O O O Hf Hf O Hg Ti Ti O Ti O O O O O O Ti O O O O O Ti O Hg Ti O", "tags": "1001110110101101100000101001101011100010000010100111001000101100001101112212211111121222211122112122221221111212122211112211211111112121122221211111111111111111111111", "positions_angstrom": [[8.243, 10.354, 12.022], [8.244, 7.063, 5.183], [1.873, 1.411, 7.002], [4.088, 4.7, 13.718], [3.738, 7.592, 12.324], [1.197, 7.19, 12.601], [1.326, 9.439, 7.271], [7.05, 6.443, 10.703], [9.854, 2.69, 9.585], [7.905, 9.722, 8.478], [7.2, 2.421, 12.168], [9.821, 8.393, 6.461], [8.064, 7.622, 11.25], [2.998, 5.247, 12.656], [4.308, 3.884, 6.391], [4.244, 9.593, 10.8], [5.63, 3.414, 10.228], [9.495, 9.501, 8.808], [7.973, 9.884, 5.268], [5.726, 4.216, 5.668], [7.394, 2.097, 5.535], [3.8, 10.243, 7.496], [9.781, 1.737, 12.499], [7.485, 3.846, 7.585], [7.409, 5.985, 9.216], [7.238, 3.66, 5.972], [0.405, 1.994, 6.751], [0.739, 2.645, 10.351], [7.101, 5.107, 11.641], [1.698, 5.361, 7.738], [4.896, 8.3, 11.502], [2.68, 9.256, 8.119], [3.077, 3.731, 10.439], [2.74, 10.188, 11.02], [8.699, 1.729, 10.174], [7.784, 0.582, 7.598], [1.443, 4.853, 6.208], [3.001, 4.612, 5.697], [5.194, 3.854, 12.864], [8.394, 4.509, 5.193], [8.338, 4.94, 8.442], [3.43, 1.327, 7.392], [1.965, 6.646, 8.677], [0.536, 7.417, 8.734], [7.438, 9.14, 11.371], [4.382, 4.26, 7.995], [9.298, 4.213, 9.518], [0.031, 8.687, 7.864], [7.431, 8.528, 7.44], [2.843, 1.283, 11.322], [2.126, 9.806, 9.57], [6.136, 8.933, 12.318], [0.649, 3.451, 6.115], [0.347, 5.81, 5.404], [7.069, 9.642, 9.85], [4.195, 2.248, 6.304], [9.213, 5.822, 5.719], [9.158, 5.789, 7.346], [6.282, 3.69, 11.693], [9.852, 1.128, 5.871], [2.373, 6.389, 10.258], [2.071, 2.71, 11.224], [8.248, 0.815, 6.044], [3.086, 7.684, 8.059], [8.273, 8.459, 6.024], [10.147, 2.132, 8.147], [2.537, 6.599, 11.887], [4.246, 3.367, 9.372], [3.798, 1.894, 8.864], [8.431, 1.432, 11.732], [1.945, 9.569, 12.263], [5.569, 7.115, 10.593], [9.764, 0.968, 21.218], [5.84, 9.804, 21.919], [5.31, 0.518, 14.986], [4.566, 2.662, 23.117], [6.04, 6.125, 21.606], [6.292, 0.138, 17.299], [9.109, 1.952, 15.079], [3.589, 3.649, 19.26], [10.496, 5.669, 19.377], [7.894, 2.503, 18.838], [2.422, 2.209, 19.927], [3.46, 7.687, 22.863], [10.848, 7.708, 17.918], [1.672, 4.338, 21.424], [5.934, 2.592, 21.576], [8.394, 0.925, 22.755], [1.002, 6.334, 21.406], [9.531, 3.925, 16.836], [5.41, 2.746, 19.299], [9.505, 3.839, 18.955], [3.22, 4.34, 22.726], [4.021, 9.642, 23.312], [9.59, 3.708, 20.955], [7.81, 6.89, 20.592], [0.601, 2.536, 21.683], [2.286, 0.868, 18.423], [6.639, 8.073, 22.408], [7.488, 5.912, 23.104], [4.426, 4.245, 21.081], [6.954, 4.31, 21.199], [1.045, 2.859, 15.623], [9.354, 9.446, 22.717], [1.765, 8.282, 21.954], [1.788, 6.352, 17.957], [10.684, 2.245, 18.468], [7.35, 0.318, 19.011], [6.512, 3.896, 17.986], [8.615, 7.546, 22.278], [5.677, 7.962, 16.398], [9.762, 2.595, 23.236], [8.577, 8.071, 17.135], [2.089, 2.67, 23.289], [2.19, 6.096, 23.167], [1.744, 0.679, 21.748], [7.785, 9.58, 14.86], [8.984, 7.04, 18.998], [9.621, 4.06, 13.848], [5.557, 6.276, 19.367], [10.851, 9.775, 21.155], [4.493, 7.715, 21.205], [3.647, 9.867, 18.08], [7.306, 0.852, 15.673], [6.777, -0.018, 23.494], [8.298, 4.345, 15.403], [10.118, 7.808, 20.744], [0.943, 10.004, 19.258], [1.95, 5.537, 16.028], [4.463, 7.834, 19.213], [4.623, 9.592, 16.338], [1.286, 0.763, 14.144], [8.526, 4.238, 22.602], [6.733, 5.382, 16.401], [7.057, 0.863, 21.19], [2.562, 6.736, 19.798], [2.974, 9.278, 15.086], [7.287, 2.677, 23.085], [9.918, 5.971, 22.614], [4.443, 0.865, 21.241], [4.645, 5.953, 23.125], [10.179, 9.556, 17.672], [3.319, 1.061, 22.887], [4.529, 4.569, 17.447], [10.559, 5.715, 13.266], [1.489, 9.444, 14.094], [10.229, 1.949, 16.705], [8.599, 6.343, 14.81], [2.459, 3.856, 16.366], [3.524, 3.595, 14.764], [8.802, 0.578, 17.179], [4.697, 5.899, 14.609], [1.972, 4.363, 18.218], [10.478, 8.783, 15.095], [8.047, 5.21, 18.579], [5.085, 6.186, 16.376], [8.83, 9.482, 19.267], [3.191, 2.283, 17.371], [1.609, 3.088, 12.725], [0.944, 0.451, 16.848], [6.943, 2.901, 16.2], [10.751, 2.419, 13.834], [3.599, 7.149, 17.451], [3.462, 1.374, 14.321], [8.725, 8.097, 15.332], [6.003, 9.417, 19.761]]}, "run_times": ["melt and quench of 2 cells with the learned potential PET-MAD, 64 runs (166 atoms): 3,304 to 5,383 s each on 4 vCPUs (AMD EPYC, Intel Xeon).", "r²SCAN relaxation, 123 runs (166 atoms): 114 to 1,283 s each on 16 vCPUs (AMD EPYC, Intel Xeon).", "HSE06 single point, 4 runs (166 atoms): 434 to 530 s each on 16 vCPUs (AMD EPYC)."]}